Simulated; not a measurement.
{"formula": "MgMnF4", "space_group": "C2/c", "property": "orbital make-up of the electronic states", "method": {"name": "r²SCAN+U (U = 1.7 eV on Mn), with Löwdin's projections of the states", "program": "our DFT code", "known_error": "In our tests on eleven compounds of Cr to Ni, VASP's U, which acts on other orbitals than our DFT code's, gave the d states 1 to 9 points more of the valence edge, in one made the lowest empty state another band's, and moved the d states' centre up by up to 0.4 eV and the anion's p down by up to 0.6 in the five where those were compared, while another choice of orbitals often changes a share by 10 to 60% of itself."}, "notes": ["Our DFT code projects the states on free atoms' orbitals, made orthogonal by Löwdin's method, and our own script averages over energy, so counts and shares are approximate.", "A shell's centre is the mean energy of the middle 80% of its filled states, over all its element's atoms, and its marks are the means around their 10% and 90% points. Its count includes its share of the bonds, so a formally empty shell has one too.", "What a shell has below the lowest energy that is counted, as in the 2s bands of N, O and F, is left out, so its count can be short.", "Energies are from the valence-band top, and states are counted down to −12 eV. A shell may have gaps between its marks, so its centre is a mean and needn't be a level. Weight in a distant band can pull a mark far out, and the centre too.", "The U lowers the filled states of the shell that it acts on and raises the empty ones, so these figures depend on its size.", "The shares of the highest filled and the lowest empty state are means over any states that are degenerate with them. Those within 0.3 eV can differ, since a flatter band nearby can outweigh that state.", "The remaining notes are on the crystal's structure and ground state.", "In our tests on five chlorides and bromides, the gap in r²SCAN with a U was up to 1.5 eV too narrow. We have tested no fluoride, whose gap may be several eV too narrow.", "r²SCAN+U can choose the wrong magnetic order, or give one to a crystal that really has none."], "caution": "Some of these results are doubtful; see the notes after them.", "values": {"filled_shells": {"Mn 3d": {"electrons_per_atom": 5.1, "centre_eV": -1.58, "lower_mark_eV": -4.8, "upper_mark_eV": -0.3}, "F 2p": {"electrons_per_atom": 5.8, "centre_eV": -4.15, "lower_mark_eV": -5.6, "upper_mark_eV": -2.7}}, "shares_within_0.3_eV_of_the_valence_band_top_percent": {"Mn 3d": 68, "F 2p": 30, "the rest": 1}, "shares_within_0.3_eV_of_the_conduction_band_bottom_percent": {"F 2p": 3, "Mn 3d": 2, "the rest": 95}, "shares_of_the_highest_filled_state_percent": {"Mn 3d": 66, "F 2p": 33, "the rest": 1}, "shares_of_the_lowest_empty_state_percent": {"Mn 3d": 2, "F 2p": 1, "the rest": 97}}, "structure": {"cell": {"a": 6.903, "b": 10.793, "c": 4.961, "beta": 132.11}, "sites": [["Mg", "4e", 0, 0.0874, 0.25], ["Mn", "4e", 0, 0.6497, 0.25], ["F", "8f", 0.1708, 0.206, 0.1705], ["F", "8f", 0.2359, 0.039, 0.7742]], "relaxed_in": "r²SCAN+U (U = 1.7 eV on Mn)", "starting_structure": "a calculated one from the Alexandria database"}, "ground_state": {"method": "r²SCAN+U", "program": "our DFT code", "energy_above_hull_meV_per_atom": 38, "magnetic_order": "antiferromagnetic", "kind_of_order_is_decided_in_this_method": false}, "notes_on_the_results": {"notes": ["The rest of the states lies in shells that aren't named, such as most elements' outer s, or in no orbital, as between the atoms. At the conduction-band bottom it is so large that the named shells are a poor description. Most metals' empty p shells aren't projected on, so their neighbours' counts and shares take in part of that weight.", "The remaining notes are on the crystal's structure and ground state.", "Another structure of this formula, one from Alexandria in space group P2_1/c, lies 31 meV per atom below the crystal.", "The magnetic order is undecided, since the lowest states are too close to rank with confidence.", "The gap depends on the order: in r²SCAN+U and on the same k-points, another state, with a net moment of 5.0 μB per formula unit, has a gap that is 0.34 eV narrower."]}, "run_times": {"this_property": ["Our DFT code, r²SCAN+U single point with density of states (24 atoms, 75 k-points, 726-point k-mesh for the density of states, spin-polarised): 54 s on 16 vCPUs (AMD EPYC)."]}}